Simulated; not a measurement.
{"formula": "Na3La2NpSe6", "space_group": "C2/m", "property": "orbital make-up of the electronic states", "method": {"name": "r²SCAN+rVV10, with Löwdin's projections of the states", "program": "our DFT code", "known_error": "In our tests on 61 crystals, our DFT code and VASP agreed within 0.05 eV on a centre and 1 point on a share nine times in ten, but another choice of orbitals often changes a share by 10 to 60% of itself, and typically moves a centre by 0.1 eV, or by 0.3 for an early metal's d and 0.7 for a metal's p."}, "notes": ["Our DFT code projects the states on free atoms' orbitals, made orthogonal by Löwdin's method, and our own script averages over energy, so counts and shares are approximate.", "A shell's centre is the mean energy of the middle 80% of its filled states, over all its element's atoms, and its marks are the means around their 10% and 90% points. Its count includes its share of the bonds, so a formally empty shell has one too.", "In reality the 5f states of Np are much changed by spin–orbit coupling and by correlation, which are left out, so their figures are only a rough guide.", "The shares of the highest filled and the lowest empty state are means over any states that are degenerate with them. Those within 0.3 eV can differ, since a flatter band nearby can outweigh that state.", "The rest of the states lies in shells that aren't named, such as most elements' outer s, or in no orbital, as between the atoms. Most metals' empty p shells aren't projected on, so their neighbours' counts and shares take in part of that weight.", "The d shells of La and Np are wide enough to take in part of the neighbours' states, so their weight in the filled states can be too high.", "The f shell of La is empty in the free atom, so its count is mixed in from other states, and its weight in the filled states depends much on the projection.", "r²SCAN puts the empty f levels of La too low, so their share of the lowest empty states can be too high.", "These states are calculated without spin–orbit coupling, which would split Se 4p.", "The remaining notes are on the crystal's structure and ground state.", "A partly filled 5f shell has several states in r²SCAN, and a calculation can end in one that is up to 0.1 eV per atom above the lowest, with another gap and another ranking of the magnetic orders.", "The ground state's moments on neptunium are the spins alone, without the orbital moments that spin–orbit coupling brings. The real moments on neptunium, and their order, may be quite different, or they may vanish.", "r²SCAN puts the filled 5f levels of neptunium too high and the empty ones too low, so the real gap may be much wider than r²SCAN's.", "r²SCAN+rVV10 can choose the wrong magnetic order, or give one to a crystal that really has none."], "structure": {"cell": {"a": 7.475, "b": 12.947, "c": 7.274, "beta": 110.04}, "sites": [["Na", "2a", 0, 0, 0], ["Na", "4g", 0, 0.3332, 0], ["La", "4h", 0, 0.1666, 0.5], ["Np", "2d", 0, 0.5, 0.5], ["Se", "4i", 0.2521, 0, 0.7401], ["Se", "8j", 0.2444, 0.336, 0.7412]], "relaxed_in": "r²SCAN+rVV10", "starting_structure": "a calculated one from the Alexandria database"}, "values": {"filled_shells": {"La 5d": {"electrons_per_atom": 1.8, "centre_eV": null, "lower_mark_eV": null, "upper_mark_eV": -1.8}, "La 4f": {"electrons_per_atom": 0.2, "centre_eV": -1.78, "lower_mark_eV": -2.9, "upper_mark_eV": -0.9}, "Np 6d": {"electrons_per_atom": 1.9, "centre_eV": null, "lower_mark_eV": null, "upper_mark_eV": -2.0}, "Np 5f": {"electrons_per_atom": 4.2, "centre_eV": -0.28, "lower_mark_eV": -1.8, "upper_mark_eV": 0.0}, "Se 4p": {"electrons_per_atom": 4.8, "centre_eV": -2.35, "lower_mark_eV": -3.4, "upper_mark_eV": -1.5}}, "shares_within_0.3_eV_of_the_valence_band_top_percent": {"Np 5f": 86, "Se 4p": 9, "La 5d": 3, "La 4f": 1, "the rest": 1}, "shares_within_0.3_eV_of_the_conduction_band_bottom_percent": {"La 5d": 52, "Np 6d": 22, "Se 4p": 9, "Np 5f": 5, "La 4f": 3, "the rest": 9}, "shares_of_the_highest_filled_state_percent": {"Np 5f": 75, "Se 4p": 20, "La 4f": 2, "La 5d": 2, "the rest": 1}, "shares_of_the_lowest_empty_state_percent": {"La 5d": 58, "Np 6d": 24, "Se 4p": 8, "the rest": 9}}, "ground_state": {"method": "r²SCAN+rVV10", "program": "our DFT code", "energy_above_hull_meV_per_atom": 0, "magnetic_order": "antiferromagnetic"}, "notes_on_the_results": {"notes": ["Part of La 5d lies far down, among the s bands, which pull its lower mark down to −11.0 eV, and can pull its centre too, which comes out at −3.38 eV, so neither is given as a value.", "Part of Np 6d lies far down, among the s bands, which pull its lower mark down to −12.3 eV, and can pull its centre too, which comes out at −3.83 eV, so neither is given as a value.", "Energies are from the valence-band top, and states are counted down to −12 eV, or −17 for La 5d, Np 6d and Se 4p. A shell may have gaps between its marks, so its centre is a mean and needn't be a level. Weight in a distant band can pull a mark far out, and the centre too.", "The remaining notes are on the crystal's structure and ground state.", "The spins lie 7.3 Å or more apart and hardly couple, so they would be paramagnetic at all but the lowest temperatures."]}, "run_times": {"this_property": ["Our DFT code, r²SCAN+rVV10 single point with density of states (24 atoms, 36 k-points, 288-point k-mesh for the density of states, spin-polarised): 2.0 min on 16 vCPUs (AMD EPYC)."]}}